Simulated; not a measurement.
{"formula": "C17H8Br2F4O2", "space_group": "P-1", "property": "Bader charges", "method": {"name": "r²SCAN+rVV10, with Bader's analysis of the density", "program": "our DFT code", "known_error": "In our tests on over 100 crystals, our DFT code's and VASP's mean charges of an element differed by 0.01 e in the median, and by about 0.3 e at most, in perchlorates, where our DFT code's match a calculation with all the electrons."}, "notes": ["Sites are numbered by element in the order of the structure's list, and are given only where an element's atoms differ by 0.05 e or more.", "A Bader charge is not an oxidation state: in a salt it's usually smaller, and in an alloy it also counts how the atoms share the space.", "Our own script averages the atoms' charges, and gives any maximum of the density on a bond between two like atoms of a non-metal or metalloid to those atoms."], "caution": "The crystal's structure or ground state is in some doubt; see the notes after the results.", "values": {"mean_charges_e": {"C": 0.25, "H": 0.08, "O": -1.16, "Br": 0.07, "F": -0.67}, "charges_of_unlike_sites_e": {"C1": -0.03, "C2": -0.01, "C3": 0.99, "C4": -0.03, "C5": -0.02, "C6": -0.05, "C7": 0.99, "C8": -0.02, "C9": -0.06, "C10": -0.03, "C11": -0.02, "C12": 0.64, "C13": 0.63, "C14": 0.64, "C15": -0.01, "C16": 0.65, "C17": -0.01, "H1": 0.09, "H2": 0.06, "H3": 0.05, "H4": 0.08, "H5": 0.06, "H6": 0.11, "H7": 0.08, "H8": 0.09}, "mean_basin_volumes_Å3": {"C": 9.3, "H": 6.2, "O": 17.5, "Br": 31.9, "F": 15.8}}, "structure": {"cell": {"a": 3.803, "b": 13.096, "c": 15.131, "alpha": 93.27, "beta": 97.17, "gamma": 93.41}, "sites": [["C", "2i", 0.011, 0.2411, 0.4176], ["C", "2i", 0.0193, 0.7317, 0.6705], ["C", "2i", 0.0873, 0.72, 0.4234], ["C", "2i", 0.0619, 0.1817, 0.601], ["C", "2i", 0.0677, 0.1568, 0.6955], ["C", "2i", 0.103, 0.6929, 0.517], ["C", "2i", 0.1654, 0.1446, 0.444], ["C", "2i", 0.1559, 0.6391, 0.693], ["C", "2i", 0.182, 0.1207, 0.538], ["C", "2i", 0.2373, 0.6002, 0.5402], ["C", "2i", 0.2618, 0.5726, 0.6277], ["C", "2i", 0.3405, 0.9298, 0.0499], ["C", "2i", 0.3515, 0.4362, 0.0569], ["C", "2i", 0.3776, 0.9039, 0.9615], ["C", "2i", 0.4267, 0.5394, 0.0836], ["C", "2i", 0.4223, 0.3973, 0.9742], ["C", "2i", 0.4612, 0.0262, 0.0891], ["H", "2i", 0.0665, 0.2172, 0.279], ["H", "2i", 0.2004, 0.844, 0.2855], ["H", "2i", 0.1724, 0.0825, 0.7066], ["H", "2i", 0.1771, 0.6183, 0.7617], ["H", "2i", 0.224, 0.2163, 0.74], ["H", "2i", 0.299, 0.0495, 0.5548], ["H", "2i", 0.3187, 0.5512, 0.4876], ["H", "2i", 0.3652, 0.5, 0.6453], ["O", "2i", 0.1983, 0.6637, 0.367], ["O", "2i", 0.2804, 0.0852, 0.3902], ["Br", "2i", 0.323, 0.5926, 0.194], ["Br", "2i", 0.3964, 0.0611, 0.2073], ["F", "2i", 0.182, 0.8616, 0.0965], ["F", "2i", 0.2052, 0.3729, 0.1101], ["F", "2i", 0.2517, 0.8118, 0.9256], ["F", "2i", 0.3371, 0.2989, 0.9505]], "relaxed_in": "r²SCAN+rVV10", "starting_structure": "a measured one from the Crystallography Open Database"}, "ground_state": {"method": "r²SCAN+rVV10", "program": "our DFT code", "energy_above_hull_meV_per_atom": 319, "magnetic_order": "none"}, "notes_on_the_results": {"notes": ["The remaining notes are on the crystal's structure and ground state.", "In our tests on crystals of molecules, so narrow a gap in r²SCAN+rVV10 was typically 25 to 40% narrower than HSE06's, which may itself be too narrow."]}, "run_times": {"this_property": ["Our DFT code, r²SCAN+rVV10 single point with Bader charges (66 atoms, 56 k-points): 29 s on 16 vCPUs (AMD EPYC)."]}}